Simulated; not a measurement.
{"formula": "BaZnAsF", "space_group": "P4/nmm", "property": "point defect", "of": {"defect": "Co on Zn's site"}, "method": {"name": "HSE06 supercell at one k-point, with the atoms held where r²SCAN left them after a search in PBEsol, and corrected for its size", "program": "VASP 6.6.1, with our DFT code for the band gap and the permittivities, and pydefect 0.10.1 for the correction", "known_error": "Twelve levels of V to Ni in five semiconductors, none an oxide or halide, lay 0.2 eV too near the valence band on average and up to 0.75."}, "notes": ["Charges from +3 to −3 were calculated, in a supercell of 48 atoms whose images lie 9.5 Å apart. There, at one mean-value k-point, away from Γ, VASP relaxed 39 defect structures with PBEsol, and then, with r²SCAN, the best at each charge that the defect held. A relaxation stops, often at its first step in the second functional, once it is predicted to gain under 4 meV more in the first or 8 meV in the second, and that gain is counted. One that runs out of steps may have up to 50 meV left. The size correction (after Kumagai and Oba) uses a static permittivity of 13.5 to 17.8 by axis.", "VASP then ran HSE06 on four of the defect's structures and on the perfect cell, with the atoms held. Those are the states that were stable in r²SCAN or might become so, with any other spin that lay lowest in PBEsol but that neither of the two could hold, and the hybrid hasn't tested any other charge. The valence-band top is the perfect cell's highest level, moved by r²SCAN's step from its k-point to the true top, and the gap of 1.0 eV is HSE06's by our DFT code.", "Only the nearest neighbours are listed, so longer bonds may be left out."], "caution": "Some of these results are doubtful; see the notes after them.", "structure": {"origin_choice": 2, "cell": {"a": 4.234, "c": 9.566}, "sites": [["Ba", "2c", 0.25, 0.25, 0.3366], ["Zn", "2a", 0.75, 0.25, 0], ["As", "2c", 0.25, 0.25, 0.8455], ["F", "2b", 0.75, 0.25, 0.5]], "relaxed_in": "r²SCAN", "starting_structure": "a calculated one from the Materials Project"}, "values": {"host_band_gap_eV": 1.01, "stable_charges": [0, -1], "transition_levels": [{"charges": "0/-1", "above_valence_band_eV": 1.0, "below_conduction_band_eV": 0.01}]}, "ground_state": {"method": "r²SCAN", "program": "our DFT code", "energy_above_hull_meV_per_atom": 0, "magnetic_order": "none"}, "notes_on_the_results": {"notes": ["As the Fermi level rises through the gap, the defect's charge goes from 0 to −1. (0/−1) lies 1.00 eV above the valence-band top and 0.01 eV below the conduction-band bottom. No positive state was found to be stable in the gap (though the crossing (+1/0) lies only 0.39 eV inside the valence band).", "Counting from the valence-band top, the study from r²SCAN's energies, in the same gap, has (0/−1) at 0.93 eV.", "At a charge of 0, with three unpaired electrons and 92% of the atoms' spin on one Co, it has 4 As at 2.55 Å and 4 Zn at 2.98 Å, where Zn had 4 As at 2.58 Å and 4 Zn at 2.99 Å. At a charge of −1, with two unpaired electrons and 98% of the atoms' spin on one Co, it has 4 As at 2.55 to 2.68 Å and 4 Zn at 2.89 Å, where Zn had 4 As at 2.58 Å and 4 Zn at 2.99 Å.", "At a charge of +3 at least one starting structure didn't settle, or rearranged the whole cell, and is left out. Where Co has a partly filled d or f shell, its levels are less sure, since its structures and spins come from semilocal functionals, and a hybrid too can misplace such a shell.", "The level (0/−1) lies so near the conduction-band bottom that the charge −1 may not be stable.", "The remaining notes are on the crystal's structure and ground state.", "At its size, the gap in r²SCAN is typically 20 to 40% too narrow, by our tests, and can be under half the real one."]}, "run_times": {"this_property": ["Our DFT code, r²SCAN single point (8 atoms, 64 k-points): 8 s on 4 vCPUs (AMD EPYC).", "Our DFT code, HSE06 single point (8 atoms, 147 k-points): 38 s on 16 vCPUs (AMD EPYC).", "Our DFT code, r²SCAN single point with band energies (8 atoms, 147 k-points, bands at 4 k-points): 7 s on 4 vCPUs (AMD EPYC).", "Our DFT code, r²SCAN DFPT Γ-point phonons, permittivity and Born charges with their ground state (8 atoms, 256 k-points, further k-points of its own for the field's response): 78 s on 16 vCPUs (AMD EPYC).", "pydefect, finite-size charge corrections, 47 runs: 2 to 3 s each on 4 vCPUs, summing to 1.8 min.", "Its runs, timed or not, include those on the perfect crystal, and the semilocal search for the defect's structures."]}}